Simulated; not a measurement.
{"formula": "SrHgCl6", "space_group": "P-1", "property": "relaxed structure and formation energy", "method": {"name": "r²SCAN+rVV10", "program": "dft"}, "notes": ["DFT took every step of the relaxation. No distortion of lower symmetry was looked for, except any that an order of spins or orbitals brings, so the crystal may be unstable against one.", "The values with spin–orbit coupling rest on a further run, with no atom moved. All the others leave it out.", "The hull is built from a list of measured and predicted phases of these elements, in the same method. Most of those were relaxed by a learned potential and then loosely by DFT, which in a few left the potential's cell as it was.", "A label such as Cl1 counts that element's sites, in the structure's order.", "The formation energy is relative to fcc Sr (ferromagnetic in r²SCAN+rVV10, unlike the real metal; the moments lower that metal by about 8 meV per Sr atom), solid Hg and Cl₂ molecules.", "Our list of phases has no other structure of this formula, so none was compared.", "The gap of a halide in r²SCAN+rVV10 is typically 25 to 35% too narrow, by our tests."], "caution": "Some of these results are doubtful; see the notes after them.", "values": {"formation_energy_eV_per_atom": -1.374, "energy_above_hull_meV_per_atom": 94, "cohesive_energy_eV_per_atom": 2.69, "band_gap_eV": 2.32, "gap_is_direct": false, "least_direct_gap_eV": 2.38, "density_g_per_cm3": 3.69, "volume_Å3_per_atom": 28.18, "magnetic_order": "none", "formation_energy_with_spin_orbit_eV_per_atom": -1.372, "band_gap_with_spin_orbit_eV": 2.28, "least_direct_gap_with_spin_orbit_eV": 2.34, "dimensions_of_bonding": 3, "is_polar": false, "nearest_neighbours_Å": {"Cl–Cl": 2.16, "Hg–Cl": 2.36, "Sr–Cl": 2.82}, "neighbours": {"Sr": "8 Cl at 2.82 to 3.22 Å", "Hg": "6 Cl (2 at 2.36, 2 at 2.93 and 2 at 3.17 Å, the nearest two 180° apart)", "Cl1": "2 Cl at 2.16 and 2.72 Å (177° apart) and 2 Sr at 3.19 and 3.22 Å", "Cl2": "2 Hg at 2.36 and 3.17 Å and 1 Cl at 2.72 Å", "Cl3": "2 Sr at 2.82 and 2.85 Å and 1 Hg at 2.93 Å"}, "lowest_mixture_of_other_formulas": [{"formula": "HgCl2", "space_group": "Pnma", "share_of_atoms": 0.375, "formation_energy_eV_per_atom": -0.845, "structure_is_from": "the Materials Project"}, {"formula": "SrCl2", "space_group": "Pnma", "share_of_atoms": 0.375, "formation_energy_eV_per_atom": -2.932, "structure_is_by_analogy": true}, {"formula": "Cl2", "space_group": "Cmce", "share_of_atoms": 0.25, "formation_energy_eV_per_atom": -0.207, "structure_is_from": "the Materials Project"}], "energy_above_that_mixture_meV_per_atom": 94, "lower_form_from_a_second_start": {"space_group": "P2/m", "cell": {"a": 7.29, "b": 4.421, "c": 7.344, "beta": 98.35}, "sites": [["Sr", "1a", 0, 0, 0], ["Hg", "1e", 0.5, 0.5, 0], ["Cl", "2m", 0.1158, 0, 0.4333], ["Cl", "2m", 0.3897, 0, 0.1977], ["Cl", "2n", 0.1771, 0.5, 0.8294]]}}, "structure": {"cell": {"a": 4.214, "b": 6.032, "c": 9.403, "alpha": 70.83, "beta": 90.84, "gamma": 87.58}, "sites": [["Sr", "1a", 0, 0, 0], ["Hg", "1f", 0.5, 0, 0.5], ["Cl", "2i", 0.0507, 0.5562, 0.8817], ["Cl", "2i", 0.1472, 0.6925, 0.5803], ["Cl", "2i", 0.508, 0.9085, 0.2128]], "relaxed_in": "r²SCAN+rVV10", "before_relaxation": {"source": "a calculated one from the Alexandria database", "space_group": "P-1", "cell": {"a": 4.359, "b": 6.508, "c": 9.287, "alpha": 77.02, "beta": 88.23, "gamma": 89.33}, "sites": [["Sr", "1a", 0, 0, 0], ["Hg", "1f", 0.5, 0, 0.5], ["Cl", "2i", 0.0479, 0.5755, 0.8869], ["Cl", "2i", 0.1364, 0.7274, 0.5855], ["Cl", "2i", 0.4874, 0.8906, 0.2022]]}}, "notes_on_the_results": {"notes": ["Through its 8 Cl, Sr shares edges with 4 Sr, and corners with 4 Hg. Through its 6 Cl, Hg shares edges with 2 Hg, and corners with 4 Sr.", "Started from a learned potential's guess instead, DFT relaxes the crystal into another form, with space group P2/m and 29.27 Å³ per atom, which is 22 meV per atom lower, and which the energy above the hull doesn't count.", "Neighbours in that form: Sr has 8 Cl (4 at 2.93, 2 at 3.00 and 2 at 3.17 Å). Hg has 6 Cl (2 at 2.50 and 4 at 2.82 Å, the nearest two 180° apart). Cl1 has 1 Cl at 2.07 Å and 1 Sr at 3.17 Å. Cl2 has 2 Hg at 2.82 Å and 1 Sr at 3.00 Å. Cl3 has 1 Hg at 2.50 Å and 2 Sr at 2.93 Å.", "The other values and the later notes are of the crystal, and not of that form.", "The SrCl₂ in the mixture lies 9 meV per atom below a measured form, which is in space group Fm-3m (COD 1541509).", "No moments survive from a start with parallel spins.", "The band gap is indirect, from the zone-boundary point k = (0, 0.5, 0.5) to a point near k = (−0.02, 0.04, 0.34). The least direct gap lies at the zone-boundary point k = (0, 0.5, 0.5). Here k is in the reciprocal axes of the conventional cell."], "on_the_method": {"known_error": "On compounds with a large volume per atom in our tests, it missed measured formation enthalpies by 0.06 eV per atom and volumes by 1.7% on average. Its competing phases and elements may have used any of our builds. Put on one zero, their energies agreed within 0.13 meV per atom in nine of ten, but about one magnetic run in fifty ended in another state."}}, "run_times": {"relaxation_and_ground_state": ["The learned potential PET-MAD, first guess at the structure, which DFT may not use (8 atoms): 21 s on 4 vCPUs (AMD EPYC).", "r²SCAN+rVV10 single point, 3 runs (8 atoms): from 6 s (36 k-points) to 11 s (45 k-points, spin-polarised) on 4 vCPUs (Intel Xeon), summing to 27 s.", "r²SCAN+rVV10 relaxation, 7 runs (8 atoms): from 7 s (36 k-points, 2 steps) to 23 s (48 k-points, 9 steps) on 16 vCPUs (Intel Xeon), summing to 1.7 min.", "r²SCAN+rVV10 single point with band energies (8 atoms, 48 k-points, bands at 153 k-points): 7 s on 16 vCPUs (Intel Xeon).", "r²SCAN+rVV10 single point with band energies, 2 runs (8 atoms, 48 k-points): 8 s (bands at 15 k-points) and 10 s (bands at 37 k-points) on 4 vCPUs (Intel Xeon).", "r²SCAN+rVV10+SOC single point with band energies (8 atoms, 36 k-points, bands at 15 k-points): 11 s on 16 vCPUs (Intel Xeon).", "Together these used 37 vCPU-minutes."]}}